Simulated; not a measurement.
{"formula": "BaHgS2", "space_group": "Pmc2_1", "property": "the band gap in the modified Becke–Johnson potential, a semilocal stand-in for a hybrid", "method": {"name": "the mBJ potential, starting from the crystal as relaxed in r²SCAN+rVV10", "program": "VASP 6.6.1", "run_in": "mBJ", "in_general": "Tran and Blaha's potential (2009) is made for gaps. It is self-consistent on the ground state's structure and magnetic order, without spin–orbit coupling. In our tests against measured gaps, it erred by 0.2 eV without bias for 29 common s–p semiconductors, where r²SCAN was 0.55 too low. mBJ averaged 0.7 too low for wide-gap insulators, 0.4 for empty d shells and 1.3 for copper(I). Open d shells can be far off. VASP gives the potential and its levels, and our own scripts find the band edges.", "caveats": ["The authors of mBJ fitted its two parameters to the measured band gaps of 23 solids, and this crystal may have been among them."]}, "structure": {"cell": {"a": 4.218, "b": 14.363, "c": 7.337}, "sites": [["Ba", "2a", 0, 0.1015, 0], ["Ba", "2a", 0, 0.3911, 0.3221], ["Hg", "2b", 0.5, 0.142, 0.5035], ["Hg", "2b", 0.5, 0.3523, 0.8395], ["S", "2a", 0, 0.2234, 0.6155], ["S", "2b", 0.5, 0.0159, 0.2745], ["S", "2b", 0.5, 0.262, 0.1067], ["S", "2b", 0.5, 0.4688, 0.6142]], "relaxed_in": "r²SCAN+rVV10", "starting_structure": "a measured one from the Crystallography Open Database"}, "values": {"band_gap_in_mBJ_in_eV": 1.84, "excess_of_the_least_direct_gap_over_the_band_gap_in_mBJ_in_eV": 0.07}, "notes_on_the_results": {"notes": ["Band gap in mBJ, by VASP, on the structure that r²SCAN+rVV10 gave: 1.84 eV, indirect, from a point near k = (0.07, 0, 0) to the zone-boundary point k = (0, 0.5, 0). At their nearest, the two edges' k-points lie 0.24 Å⁻¹ apart. The least direct gap is 1.91 eV, at the zone-boundary point k = (0, 0.5, 0). Here k is in the reciprocal axes of the conventional cell.", "The potential's strength c, which follows from the cell's mean of |∇ρ|/ρ, is 1.27. Becke and Johnson's own potential has c = 1.", "Band gap in r²SCAN+rVV10 itself, by our DFT code in the ground state: 1.44 eV, indirect, from a point near k = (0.05, 0, 0) to the zone-boundary point k = (0, 0.5, 0)."]}, "run_times": {"this_calculation": ["VASP, mBJ ground state and band-edge search (16 atoms, 24 k-points): 7.2 min on 16 vCPUs (Intel Xeon)."]}}